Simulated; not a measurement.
{"formula": "C9H16N2O3", "space_group": "P-1", "property": "band gap", "method": {"name": "HSE06, without phonons or spin–orbit coupling, but for the values that name the coupling", "program": "dft", "known_error": "In our tests on crystals of molecules or rare-gas atoms, HSE06's gap was 2 to 4.6 eV narrower than our G₀W₀'s and 3.8 narrower than one measured band gap, though 0.3 above one edge of absorption."}, "notes": ["Coordinates of k are in the reciprocal axes of the conventional cell."], "values": {"band_gap_eV": 5.35, "gap_type": "indirect", "valence_top_at": "zone-boundary point k = (0.5, 0, 0)", "conduction_bottom_at": "zone-boundary point k = (0, 0, 0.5)", "least_direct_gap_eV": 5.44, "least_direct_gap_at": "zone-boundary point k = (0, 0, 0.5)", "band_gap_with_spin_orbit_eV": 5.35}, "structure": {"cell": {"a": 6.824, "b": 8.034, "c": 9.302, "alpha": 74.74, "beta": 78.86, "gamma": 80.87}, "sites": [["C", "2i", 0.0761, 0.0514, 0.2755], ["C", "2i", 0.0798, 0.1703, 0.7276], ["C", "2i", 0.0995, 0.7089, 0.8974], ["C", "2i", 0.1328, 0.3502, 0.6825], ["C", "2i", 0.1583, 0.025, 0.8227], ["C", "2i", 0.1877, 0.764, 0.4392], ["C", "2i", 0.3176, 0.001, 0.916], ["C", "2i", 0.3486, 0.8523, 0.4715], ["C", "2i", 0.3529, 0.4054, 0.1991], ["H", "2i", 0.0339, 0.3543, 0.0924], ["H", "2i", 0.0003, 0.4441, 0.6973], ["H", "2i", 0.1307, 0.7035, 1.0091], ["H", "2i", 0.0832, 0.7149, 0.5411], ["H", "2i", 0.1727, 0.1329, 0.2995], ["H", "2i", 0.1992, 0.3813, 0.563], ["H", "2i", 0.2302, 0.6456, 0.8362], ["H", "2i", 0.2423, 0.3642, 0.7485], ["H", "2i", 0.255, 0.6549, 0.3898], ["H", "2i", 0.2671, 0.935, 0.0331], ["H", "2i", 0.2864, 0.9632, 0.52], ["H", "2i", 0.3588, 0.1266, 0.9158], ["H", "2i", 0.4362, 0.7594, 0.5503], ["H", "2i", 0.4513, 0.9202, 0.8763], ["H", "2i", 0.4529, 0.8988, 0.3688], ["H", "2i", 0.4899, 0.413, 0.9264], ["O", "2i", 0.2678, 0.3398, 0.3286], ["O", "2i", 0.3633, 0.3466, 0.0833], ["O", "2i", 0.4388, 0.5519, 0.1815], ["N", "2i", 0.0591, 0.8896, 0.8179], ["N", "2i", 0.0658, 0.8815, 0.3316]], "relaxed_in": "r²SCAN+rVV10", "starting_structure": "a measured one from the Crystallography Open Database"}, "ground_state": {"method": "r²SCAN+rVV10", "program": "dft", "energy_above_hull_meV_per_atom": 112, "band_gap_eV": 4.13, "magnetic_order": "none"}, "notes_on_the_results": {"notes": ["Spin–orbit coupling doesn't change the gap in r²SCAN on this structure, and so is taken not to change HSE06's.", "The remaining notes are on the crystal's structure and ground state.", "Its volume ends 7% smaller than in the measured structure from which it began. The calculation leaves out thermal and zero-point expansion."]}, "run_times": {"this_property": ["HSE06 single point with band energies (60 atoms, 12 k-points, bands at 6 k-points): 18 s on 16 vCPUs (AMD EPYC).", "r²SCAN single point, 2 runs (60 atoms): 11 s (24 k-points) and 16 s (90 k-points) on 16 vCPUs (Intel Xeon).", "r²SCAN single point with band energies, 2 runs (60 atoms, 24 k-points): 7 s (bands at 14 k-points) and 20 s (bands at 94 k-points) on 16 vCPUs.", "r²SCAN+SOC single point with band energies (60 atoms, 24 k-points, with a search for the band edges over many further k-points): 16 s on 16 vCPUs (AMD EPYC).", "Together these used 23 vCPU-minutes.", "Of these, the runs added for a study of the band edges with spin–orbit coupling (methods run: r²SCAN, r²SCAN+SOC) used 19 vCPU-minutes.", "A calculation may also rest on runs that weren't added for it."]}}